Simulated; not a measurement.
{"formula": "SiC", "space_group": "F-43m", "property": "point defect", "of": {"defect": "Si on C's site"}, "method": {"name": "DD-RSH-CAM supercell at one k-point, with the atoms relaxed from where r²SCAN left them after a search in PBEsol, and corrected for its size, with r²SCAN's changes of energy in a larger supercell of 144 atoms", "program": "VASP 6.6.1, with our DFT code for the band gap and the permittivities, and pydefect 0.10.1 for the correction", "known_error": "This sort of defect wasn't checked systematically, but donors' levels deeper than 0.1 eV were 0.4 eV from measured ones on average, and anion vacancies' 0.2 eV; those tests had no larger supercell and no relaxation in the hybrid."}, "notes": ["Each charge's spin was chosen in PBEsol, at a k-point that splits degenerate levels, so a higher one may be the true one. An electron that might trap itself beside it wasn't sought. Only the nearest neighbours are listed, so longer bonds may be left out.", "The remaining notes are on the crystal's structure and ground state.", "The gap in r²SCAN is typically 20 to 30% too narrow, by our tests."], "caution": "Some of these results are doubtful; see the notes after them.", "structure": {"cell": {"a": 4.356}, "sites": [["Si", "4a", 0, 0, 0], ["C", "4c", 0.25, 0.25, 0.25]], "relaxed_in": "r²SCAN", "starting_structure": "a measured one from the Crystallography Open Database"}, "values": {"host_band_gap_eV": 2.46, "stable_charges": [1, 0], "further_charges_may_be_stable": true, "transition_levels": [{"charges": "+1/0", "above_valence_band_eV": 0.53, "below_conduction_band_eV": 1.92}], "capture_of_a_carrier": {"charge_before": 1, "captures": "electron", "zero_phonon_line_eV": 1.92, "relaxation_energy_eV": 0.41, "mean_phonon_energy_meV": 85, "huang_rhys_factor": 4.8, "classical_barrier_to_nonradiative_capture_eV": 1.42, "emission_peak_if_radiative_eV": 1.52, "emission_width_at_300_K_eV": 0.45}}, "ground_state": {"method": "r²SCAN", "program": "our DFT code", "energy_above_hull_meV_per_atom": 0, "magnetic_order": "none"}, "notes_on_the_results": {"notes": ["Charges from +4 to −2 were calculated, in a supercell of 72 atoms whose images lie 9.7 Å apart. There, at one mean-value k-point, away from Γ, VASP relaxed 20 defect structures with PBEsol, and then, with r²SCAN, the best at each charge that the defect held. A relaxation stops, often at its first step in the second functional, once it is predicted to gain under 4 meV more in the first or 8 meV in the second, and that gain is counted. One that runs out of steps may have up to 50 meV left. The size correction (after Kumagai and Oba) uses a static permittivity of 9.8.", "VASP then relaxed the perfect cell and six of the defect's structures in DD-RSH-CAM, on the same lattice. The perfect cell's atoms hardly moved. The valence-band top is the perfect cell's highest level, moved by r²SCAN's step from its k-point to the true top, and the gap of 2.5 eV is DD-RSH-CAM's by our DFT code. DD-RSH-CAM's share of exact exchange falls from 100% at short range to 15% at long range, which is the inverse of the crystal's electronic permittivity, and is half way between at 0.3 Å.", "A charge of +2 isn't counted, since its last carriers may belong to the host, and stay near the defect only in so small a cell. But it may be a real state of the defect.", "With r²SCAN, VASP also relaxed the states that are stable or nearly so in a larger supercell, of 144 atoms whose images lie 12.7 Å apart, and corrected them likewise. That changed their energies by −0.02 eV at +1 and −0.06 eV at 0. DD-RSH-CAM wasn't run in that cell, and its energies at those charges are given the same changes.", "As the Fermi level rises through the gap, the defect's charge seems to go from +2 to +1, then 0. (+2/+1) isn't settled, and came out 0.01 eV above the valence-band top and 2.45 eV below the conduction-band bottom. (+1/0) lies 0.53 eV above the valence-band top and 1.92 eV below the conduction-band bottom. No negative state was found to be stable in the gap.", "Counting from the valence-band top, the study from r²SCAN's energies, in HSE06's gap of 2.2 eV, has (+1/0) at 0.58 eV. That puts (+1/0) 1.65 eV below HSE06's conduction-band bottom.", "At a charge of 0, it has 4 Si at 2.15 Å, where C had 4 Si at 1.89 Å. At a charge of +1, with one unpaired electron and 37% of the atoms' spin on two Si, it has 4 Si at 2.16 to 2.26 Å, where C had 4 Si at 1.89 Å. At a charge of +2, with two unpaired electrons, it has 4 Si at 2.17 to 2.25 Å, where C had 4 Si at 1.89 Å.", "The defect's own relaxation in DD-RSH-CAM gained 0.07 eV at +4, 0.04 eV at +3, 0.03 eV at +2, 0.01 eV at +1 and 0.01 eV at 0.", "At a charge of +1 the defect can capture an electron from the conduction-band bottom, which frees 1.92 eV. The atoms then move, by 0.7 amu^½ Å in mass-weighted distance, and give 0.41 eV to phonons, so the emission peaks at 1.52 eV. Of that relaxation, 0.10 eV is the correction for the cell's size, mostly for the ions' polarisation beyond it. The motion and its forces are only those within the cell. By the forces that set off that motion, the phonons' mean energy is 85 meV, and so the Huang–Rhys factor is 4.8. That makes the band 0.44 eV wide at half its height in the cold, and 0.45 eV at 300 K. The two states' parabolas cross 1.4 eV up, which is the classical barrier to capture without light. Any error in DD-RSH-CAM's gap passes into these energies. Stiff modes rule the phonons' mean energy, so the Huang–Rhys factor is a lower bound. This hybrid's light wasn't checked against measurement.", "That near the valence-band top, and at so high a charge, (+2/+1) may not lie in the gap at all, given the error of the correction for the cell's size.", "The remaining notes are on the crystal's structure and ground state.", "One structure of this formula that might lie lower, SiC (space group R3m, with 98 atoms in its primitive cell), went uncalculated, so the energy above the hull may be too low."]}, "run_times": {"this_property": ["Our DFT code, r²SCAN DFPT permittivity and Born charges with their ground state (2 atoms, 432 k-points, 432-point k-mesh for the density and further k-points of its own for the field's response): 5 s on 4 vCPUs (Intel Xeon Platinum 8488C).", "Our DFT code, RPA@r²SCAN dielectric matrix at one q-point with its ground state (2 atoms, 16 k-points, 186 empty bands, 150 eV screening cutoff): 2 s on 4 vCPUs (Intel Xeon).", "Our DFT code, DD-RSH-CAM single point (2 atoms, 432 k-points): 3 s on 16 vCPUs (AMD EPYC).", "Our DFT code, DD-RSH-CAM's screened stand-in single point with band energies (2 atoms, 432 k-points, bands at 1 k-point): 5 s on 16 vCPUs (AMD EPYC).", "Our DFT code, r²SCAN single point (2 atoms, 432 k-points): 3 s on 4 vCPUs (AMD EPYC).", "Our DFT code, HSE06 single point with band energies (2 atoms, 432 k-points, bands at 1 k-point): 4 s on 16 vCPUs (AMD EPYC).", "Our DFT code, r²SCAN single point with band energies (2 atoms, 10×10×10 k-mesh, bands at 4 k-points): 3 s on 4 vCPUs (AMD EPYC).", "Our DFT code, r²SCAN DFPT Γ-point phonons, permittivity and Born charges with their ground state (2 atoms, 432 k-points, 432-point k-mesh for the density and further k-points of its own for the field's response): 5 s on 4 vCPUs (AMD EPYC).", "pydefect, finite-size charge corrections, 34 runs: 2 to 4 s each on 4 vCPUs, summing to 94 s.", "Its runs, timed or not, include those on the perfect crystal, and the semilocal search for the defect's structures."]}}